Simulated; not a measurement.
{"series": "Core levels after a step on α-cristobalite SiO₂(101) with 4.9 single silanols per nm²: first a precursor of Al binds at O–H and loses Me as CH₄; and in this step H₂O replaces the grafted group's Me with OH, releasing CH₄", "what_changes": "the rest of the precursor", "about": "These values are gathered from the members' own records, and the series may have further members that aren't given here. A pair of members is compared in the methods that have both. The methods disagree on it if two put it in opposite orders, each by more than any stated margin, and it's otherwise too close to tell if one is within that margin. Signs are counted likewise. A percentage is null where the mean size is within the margin. Agreement between methods doesn't show that they're right.", "quantities": [{"quantity": "Al 2p3/2 binding energy from the clean face's vacuum level, in eV", "methods_and_checks": ["Plane-wave PAW DFT in VASP 6.6.1, as the difference of total energies with and without a core hole, corrected on a surface for the hole's periodic images. Each functional takes the same structure, which r²SCAN+rVV10 in our DFT code relaxed, mostly from a learned potential's proposal. Each element's binding energies are tied to one measured line, so the functionals' agreement on their size shows little, and it's their changes between members that test them. The runs have a frozen core, and on our test molecules r²SCAN's 2p shifts of Al, Si, P and S were on average 6 to 7% larger than all-electron PySCF's, by up to 0.6 eV, and some metals' were off by as large a share or more. A small shift whose initial- and final-state parts nearly cancel can be off by a larger one. A member with unlike atoms of an element gives the sort that its note names. Unless the quantity names an element, that atom can be of another element from one member to the next, as the one that binds comes first. Outside metals each face has its own zero, its vacuum level, so a change of binding energy between faces includes that of their potentials, and spectra wouldn't show it as it stands. Members can differ in their site and coverage, and their own records have the known errors."], "members": [{"member": "AlMe₂(OiPr) monomer", "note": "2p3/2 of Al in C3H8AlO2, bonded to 2 O, and to 2 O of the surface; its sort is unchecked against measurements", "r²SCAN": 79.91, "HSE06": 79.9, "PBEsol": 79.73}, {"member": "AlMe₃ monomer", "note": "2p3/2 of Al in CH4AlO, bonded to O and C, and to 2 O of the surface; its sort is unchecked against measurements", "r²SCAN": 79.66, "HSE06": 79.63, "PBEsol": 79.51}], "agreement": {"margin": 0.1, "all methods": {"on_each_member's_sign": {"agree": 2, "disagree": 0}, "on_each_pair's_order": {"agree": 1, "disagree": 0}}, "HSE06 against r²SCAN": {"on_each_member's_sign": {"agree": 2, "disagree": 0}, "on_each_pair's_order": {"agree": 1, "disagree": 0}, "mean_difference": -0.02, "mean_absolute_difference_as_percent_of_the_mean_size": 0.0, "mean_absolute_difference_in_changes_between_members_as_percent_of_their_mean_size": 8.0}, "PBEsol against r²SCAN": {"on_each_member's_sign": {"agree": 2, "disagree": 0}, "on_each_pair's_order": {"agree": 1, "disagree": 0}, "mean_difference": -0.165, "mean_absolute_difference_as_percent_of_the_mean_size": 0.2, "mean_absolute_difference_in_changes_between_members_as_percent_of_their_mean_size": 12.0}}}, {"quantity": "O 1s binding energy from the clean face's vacuum level, in eV", "methods_and_checks": ["Plane-wave PAW DFT in VASP 6.6.1, as the difference of total energies with and without a core hole, corrected on a surface for the hole's periodic images. Each functional takes the same structure, which r²SCAN+rVV10 in our DFT code relaxed, mostly from a learned potential's proposal. Each element's binding energies are tied to one measured line, so the functionals' agreement on their size shows little, and it's their changes between members that test them. The runs have a frozen core, and on our test molecules r²SCAN's 2p shifts of Al, Si, P and S were on average 6 to 7% larger than all-electron PySCF's, by up to 0.6 eV, and some metals' were off by as large a share or more. A small shift whose initial- and final-state parts nearly cancel can be off by a larger one. A member with unlike atoms of an element gives the sort that its note names. Unless the quantity names an element, that atom can be of another element from one member to the next, as the one that binds comes first. Outside metals each face has its own zero, its vacuum level, so a change of binding energy between faces includes that of their potentials, and spectra wouldn't show it as it stands. Members can differ in their site and coverage, and their own records have the known errors."], "members": [{"member": "AlMe₂(OiPr) monomer", "note": "1s of O in C3H8AlO2, bonded to C and Al; its sort is unchecked against measurements", "r²SCAN": 536.84, "HSE06": 536.82, "PBEsol": 536.97}, {"member": "AlMe₃ monomer", "note": "1s of O in CH4AlO, bonded to H and Al; its sort is unchecked against measurements", "r²SCAN": 537.72, "HSE06": 537.66, "PBEsol": 537.74}], "agreement": {"margin": 0.1, "all methods": {"on_each_member's_sign": {"agree": 2, "disagree": 0}, "on_each_pair's_order": {"agree": 1, "disagree": 0}}, "HSE06 against r²SCAN": {"on_each_member's_sign": {"agree": 2, "disagree": 0}, "on_each_pair's_order": {"agree": 1, "disagree": 0}, "mean_difference": -0.04, "mean_absolute_difference_as_percent_of_the_mean_size": 0.0, "mean_absolute_difference_in_changes_between_members_as_percent_of_their_mean_size": 4.5}, "PBEsol against r²SCAN": {"on_each_member's_sign": {"agree": 2, "disagree": 0}, "on_each_pair's_order": {"agree": 1, "disagree": 0}, "mean_difference": 0.075, "mean_absolute_difference_as_percent_of_the_mean_size": 0.0, "mean_absolute_difference_in_changes_between_members_as_percent_of_their_mean_size": 12.5}}}, {"quantity": "C 1s binding energy from the clean face's vacuum level, in eV", "methods_and_checks": ["Plane-wave PAW DFT in VASP 6.6.1, as the difference of total energies with and without a core hole, corrected on a surface for the hole's periodic images. Each functional takes the same structure, which r²SCAN+rVV10 in our DFT code relaxed, mostly from a learned potential's proposal. Each element's binding energies are tied to one measured line, so the functionals' agreement on their size shows little, and it's their changes between members that test them. The runs have a frozen core, and on our test molecules r²SCAN's 2p shifts of Al, Si, P and S were on average 6 to 7% larger than all-electron PySCF's, by up to 0.6 eV, and some metals' were off by as large a share or more. A small shift whose initial- and final-state parts nearly cancel can be off by a larger one. A member with unlike atoms of an element gives the sort that its note names. Unless the quantity names an element, that atom can be of another element from one member to the next, as the one that binds comes first. Outside metals each face has its own zero, its vacuum level, so a change of binding energy between faces includes that of their potentials, and spectra wouldn't show it as it stands. Members can differ in their site and coverage, and their own records have the known errors."], "members": [{"member": "AlMe₂(OiPr) monomer", "note": "1s of C in C3H8AlO2, bonded to H, O and 2 C; its sort is unchecked against measurements", "r²SCAN": 291.72, "HSE06": 291.77, "PBEsol": 291.74}, {"member": "AlMe₃ monomer", "note": "1s of C in CH4AlO, bonded to 3 H and Al; its sort is unchecked against measurements", "r²SCAN": 289.11, "HSE06": 289.16, "PBEsol": 289.21}], "agreement": {"margin": 0.1, "all methods": {"on_each_member's_sign": {"agree": 2, "disagree": 0}, "on_each_pair's_order": {"agree": 1, "disagree": 0}}, "HSE06 against r²SCAN": {"on_each_member's_sign": {"agree": 2, "disagree": 0}, "on_each_pair's_order": {"agree": 1, "disagree": 0}, "mean_difference": 0.05, "mean_absolute_difference_as_percent_of_the_mean_size": 0.0, "mean_absolute_difference_in_changes_between_members_as_percent_of_their_mean_size": 0.0}, "PBEsol against r²SCAN": {"on_each_member's_sign": {"agree": 2, "disagree": 0}, "on_each_pair's_order": {"agree": 1, "disagree": 0}, "mean_difference": 0.06, "mean_absolute_difference_as_percent_of_the_mean_size": 0.0, "mean_absolute_difference_in_changes_between_members_as_percent_of_their_mean_size": 3.1}}}, {"quantity": "shift from the substrate's own line, of a surface atom that the species has changed, in eV", "methods_and_checks": ["Plane-wave PAW DFT in VASP 6.6.1, as the difference of total energies with and without a core hole, corrected on a surface for the hole's periodic images. Each functional takes the same structure, which r²SCAN+rVV10 in our DFT code relaxed, mostly from a learned potential's proposal. Each element's binding energies are tied to one measured line, so the functionals' agreement on their size shows little, and it's their changes between members that test them. The runs have a frozen core, and on our test molecules r²SCAN's 2p shifts of Al, Si, P and S were on average 6 to 7% larger than all-electron PySCF's, by up to 0.6 eV, and some metals' were off by as large a share or more. A small shift whose initial- and final-state parts nearly cancel can be off by a larger one. A member with unlike atoms of an element gives the sort that its note names. Unless the quantity names an element, that atom can be of another element from one member to the next, as the one that binds comes first. Outside metals each face has its own zero, its vacuum level, so a change of binding energy between faces includes that of their potentials, and spectra wouldn't show it as it stands. Members can differ in their site and coverage, and their own records have the known errors."], "members": [{"member": "AlMe₂(OiPr) monomer", "note": "1s of surface O bonded to Si, and to Al of the species; its sort is unchecked against measurements", "r²SCAN": -1.04, "HSE06": -1.05, "PBEsol": -0.99}, {"member": "AlMe₃ monomer", "note": "1s of surface O bonded to Si, and to Al of the species; its sort is unchecked against measurements", "r²SCAN": -1.18, "HSE06": -1.21, "PBEsol": -1.13}], "agreement": {"margin": 0.1, "all methods": {"on_each_member's_sign": {"agree": 2, "disagree": 0}, "on_each_pair's_order": {"agree": 1, "disagree": 0}}, "HSE06 against r²SCAN": {"on_each_member's_sign": {"agree": 2, "disagree": 0}, "on_each_pair's_order": {"agree": 1, "disagree": 0}, "mean_difference": -0.02, "mean_absolute_difference_as_percent_of_the_mean_size": 1.8, "mean_absolute_difference_in_changes_between_members_as_percent_of_their_mean_size": 14.3}, "PBEsol against r²SCAN": {"on_each_member's_sign": {"agree": 2, "disagree": 0}, "on_each_pair's_order": {"agree": 1, "disagree": 0}, "mean_difference": 0.05, "mean_absolute_difference_as_percent_of_the_mean_size": 4.5, "mean_absolute_difference_in_changes_between_members_as_percent_of_their_mean_size": 0.0}}}]}